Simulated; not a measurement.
{"formula": "NaCHN4·H2O", "space_group": "Pmma", "property": "phonon spectrum", "method": {"name": "harmonic phonons by finite displacements in r²SCAN+rVV10", "program": "Our DFT code for the forces and phonopy 4.13 for the interpolation, with our own scripts for the force constants and sums", "known_error": "In our tests of r²SCAN, 11 of 136 crystals with a measured structure had an imaginary mode, and in 7 crystals whose lowest mode was at 20i to 73i cm⁻¹, VASP's lay within 9 cm⁻¹ of it."}, "notes": ["The LO–TO splitting is from Born charges and ε∞ found by perturbation theory in our DFT code with r²SCAN.", "The optical frequencies at Γ are without the shift of the longitudinal modes.", "The zone's boundary is listed only where a wave doubles the cell.", "A negative frequency is an imaginary one.", "Wavevectors q are in the reciprocal axes of the conventional cell.", "The remaining notes are on the crystal's structure and ground state.", "The gap in r²SCAN+rVV10 is typically 20 to 30% too narrow, by our tests."], "caution": "Some of these results are doubtful; see the notes after them.", "structure": {"cell": {"a": 6.236, "b": 5.798, "c": 5.548}, "sites": [["Na", "2a", 0, 0, 0], ["C", "2f", 0.25, 0.5, 0.006], ["O", "2e", 0.25, 0, 0.6819], ["N", "4k", 0.25, 0.31, 0.1411], ["N", "4k", 0.25, 0.3877, 0.3692], ["H", "2f", 0.25, 0.5, 0.8111], ["H", "4k", 0.25, 0.1356, 0.5757]], "relaxed_in": "r²SCAN+rVV10", "starting_structure": "a measured one from the Crystallography Open Database"}, "values": {"has_imaginary_modes": null, "highest_frequency_cm-1": 3452, "optical_frequencies_at_gamma_cm-1": [57, 84, 91, 95, 116, 124, 125, 128, 132, 156, 167, 167, 197, 202, 204, 204, 226, 240, 242, 290, 328, 671, 704, 723, 728, 730, 732, 741, 763, 780, 788, 909, 909, 1033, 1040, 1043, 1043, 1096, 1101, 1159, 1165, 1172, 1172, 1240, 1242, 1314, 1318, 1462, 1463, 1693, 1696, 3224, 3225, 3375, 3380, 3382, 3384], "highest_longitudinal_frequency_at_gamma_cm-1": 3451, "frequencies_at_zone_boundary_cm-1": {"q = (0, 0, 1/2)": [-17, 67, 67, 72, 108, 121, 125, 131, 132, 133, 134, 144, 154, 160, 168, 169, 189, 190, 199, 233, 239, 241, 275, 337, 667, 708, 714, 731, 738, 741, 745, 760, 776, 791, 906, 908, 1027, 1028, 1039, 1041, 1094, 1101, 1160, 1163, 1177, 1179, 1239, 1242, 1316, 1320, 1467, 1468, 1695, 1696, 3226, 3226, 3380, 3382, 3386, 3405], "q = (1/2, 0, 0)": [39, 39, 59, 59, 94, 94, 113, 113, 130, 130, 141, 141, 141, 141, 180, 180, 200, 200, 216, 216, 245, 245, 313, 313, 726, 726, 729, 729, 731, 731, 756, 756, 769, 769, 912, 912, 1037, 1037, 1043, 1043, 1098, 1098, 1162, 1162, 1172, 1172, 1241, 1241, 1316, 1316, 1462, 1462, 1694, 1694, 3225, 3225, 3379, 3379, 3381, 3381], "q = (0, 1/2, 0)": [49, 50, 86, 96, 103, 103, 107, 111, 142, 148, 155, 157, 173, 176, 180, 182, 184, 186, 218, 223, 239, 241, 282, 324, 667, 712, 725, 728, 740, 751, 758, 758, 768, 791, 910, 910, 1032, 1041, 1044, 1044, 1094, 1099, 1158, 1165, 1171, 1172, 1240, 1242, 1312, 1315, 1463, 1466, 1691, 1695, 3224, 3225, 3363, 3383, 3404, 3452], "q = (0, 1/2, 1/2)": [74, 77, 82, 82, 86, 94, 98, 119, 138, 140, 140, 152, 155, 179, 181, 186, 193, 208, 219, 230, 230, 242, 279, 341, 667, 699, 710, 739, 741, 751, 752, 757, 773, 791, 906, 909, 1027, 1028, 1038, 1038, 1092, 1094, 1160, 1164, 1180, 1180, 1237, 1239, 1314, 1317, 1468, 1469, 1692, 1695, 3226, 3227, 3366, 3374, 3405, 3413], "q = (1/2, 0, 1/2)": [78, 78, 88, 88, 117, 117, 120, 120, 134, 134, 136, 136, 148, 148, 177, 177, 180, 180, 220, 220, 230, 230, 309, 309, 711, 711, 730, 730, 740, 740, 756, 756, 765, 765, 908, 908, 1027, 1027, 1040, 1040, 1097, 1097, 1161, 1161, 1178, 1178, 1240, 1240, 1318, 1318, 1467, 1467, 1694, 1694, 3226, 3226, 3381, 3381, 3392, 3392], "q = (1/2, 1/2, 1/2)": [81, 81, 90, 90, 99, 99, 125, 125, 127, 127, 147, 147, 159, 159, 191, 191, 201, 201, 217, 217, 230, 230, 312, 312, 708, 708, 730, 730, 742, 742, 760, 760, 763, 763, 908, 908, 1027, 1027, 1038, 1038, 1093, 1093, 1162, 1162, 1180, 1180, 1238, 1238, 1316, 1316, 1468, 1468, 1693, 1693, 3227, 3227, 3370, 3370, 3409, 3409], "q = (1/2, 1/2, 0)": [91, 91, 96, 96, 101, 101, 122, 122, 128, 128, 156, 156, 168, 168, 185, 185, 186, 186, 208, 208, 234, 234, 308, 308, 725, 725, 728, 728, 741, 741, 751, 751, 764, 764, 912, 912, 1037, 1037, 1044, 1044, 1097, 1097, 1161, 1161, 1172, 1172, 1241, 1241, 1313, 1313, 1464, 1464, 1693, 1693, 3224, 3224, 3372, 3372, 3419, 3419]}, "dispersion_cm-1": {"(ζ, 0, 0)": {"ζ = 0": [0, 0, 0, 62, 84, 91, 95, 116, 124, 125, 128, 132, 156, 167, 174, 197, 202, 204, 204, 226, 242, 261, 290, 328, 704, 715, 728, 730, 732, 735, 741, 763, 780, 788, 909, 914, 1033, 1040, 1043, 1043, 1096, 1101, 1159, 1165, 1172, 1172, 1241, 1242, 1314, 1318, 1462, 1463, 1693, 1696, 3224, 3225, 3375, 3380, 3382, 3384], "ζ = 1/4*": [18, 30, 51, 66, 83, 91, 112, 114, 116, 117, 130, 143, 147, 172, 177, 184, 199, 201, 210, 223, 243, 254, 299, 324, 711, 723, 728, 730, 731, 737, 737, 764, 776, 779, 910, 913, 1034, 1039, 1043, 1043, 1097, 1100, 1160, 1164, 1172, 1172, 1241, 1242, 1315, 1318, 1462, 1463, 1693, 1696, 3224, 3225, 3377, 3380, 3382, 3382], "ζ = 1/2": [39, 39, 59, 59, 94, 94, 113, 113, 130, 130, 141, 141, 141, 141, 180, 180, 200, 200, 216, 216, 245, 245, 313, 313, 726, 726, 729, 729, 731, 731, 756, 756, 769, 769, 912, 912, 1037, 1037, 1043, 1043, 1098, 1098, 1162, 1162, 1172, 1172, 1241, 1241, 1316, 1316, 1462, 1462, 1694, 1694, 3225, 3225, 3379, 3379, 3381, 3381]}, "(0, ζ, 0)": {"ζ = 0": [0, 0, 0, 57, 84, 91, 95, 119, 124, 125, 128, 132, 156, 167, 167, 197, 203, 204, 204, 240, 242, 267, 290, 328, 671, 704, 723, 728, 732, 741, 755, 763, 780, 788, 909, 909, 1033, 1042, 1043, 1043, 1096, 1101, 1159, 1166, 1172, 1174, 1241, 1242, 1314, 1318, 1462, 1465, 1693, 1696, 3224, 3225, 3375, 3380, 3384, 3451], "ζ = 1/4*": [31, 52, 55, 91, 93, 98, 113, 115, 117, 130, 137, 146, 157, 167, 171, 187, 200, 201, 213, 240, 241, 250, 286, 326, 669, 708, 723, 728, 736, 745, 756, 761, 774, 790, 910, 910, 1033, 1041, 1044, 1044, 1095, 1100, 1158, 1166, 1171, 1173, 1240, 1242, 1313, 1317, 1462, 1465, 1692, 1696, 3224, 3225, 3367, 3383, 3395, 3451], "ζ = 1/2": [49, 50, 86, 96, 103, 103, 107, 111, 142, 148, 155, 157, 173, 176, 180, 182, 184, 186, 218, 223, 239, 241, 282, 324, 667, 712, 725, 728, 740, 751, 758, 758, 768, 791, 910, 910, 1032, 1041, 1044, 1044, 1094, 1099, 1158, 1165, 1171, 1172, 1240, 1242, 1312, 1315, 1463, 1466, 1691, 1695, 3224, 3225, 3363, 3383, 3404, 3452]}, "(0, 0, ζ)": {"ζ = 0": [0, 0, 0, 57, 84, 91, 95, 116, 124, 125, 128, 132, 156, 167, 193, 197, 202, 204, 204, 226, 240, 243, 290, 329, 671, 704, 723, 728, 730, 732, 741, 763, 780, 788, 909, 909, 1033, 1040, 1043, 1046, 1098, 1101, 1159, 1165, 1172, 1172, 1242, 1244, 1315, 1318, 1462, 1463, 1696, 1698, 3224, 3225, 3380, 3382, 3384, 3405], "ζ = 1/4*": [8, 46, 63, 80, 82, 106, 113, 114, 124, 128, 130, 133, 159, 168, 181, 185, 193, 198, 201, 231, 241, 241, 283, 333, 669, 706, 718, 730, 734, 737, 743, 762, 778, 790, 907, 909, 1029, 1034, 1041, 1044, 1096, 1101, 1159, 1164, 1174, 1176, 1241, 1243, 1316, 1319, 1465, 1465, 1696, 1697, 3225, 3226, 3380, 3382, 3385, 3405], "ζ = 1/2": [-17, 67, 67, 72, 108, 121, 125, 131, 132, 133, 134, 144, 154, 160, 168, 169, 189, 190, 199, 233, 239, 241, 275, 337, 667, 708, 714, 731, 738, 741, 745, 760, 776, 791, 906, 908, 1027, 1028, 1039, 1041, 1094, 1101, 1160, 1163, 1177, 1179, 1239, 1242, 1316, 1320, 1467, 1468, 1695, 1696, 3226, 3226, 3380, 3382, 3386, 3405]}}, "density_of_states": {"bin_width_cm-1": 200, "percent_of_modes": [29, 11, 0, 17, 3, 17, 7, 3, 3, 0, 0, 0, 0, 0, 0, 0, 8, 2], "percent_imaginary": "<0.1"}, "mean_frequency_cm-1": null, "zero_point_energy_meV_per_atom": null, "vibrational_entropy_J_per_K_mol_atoms": null, "isochoric_heat_capacity_J_per_K_mol_atoms": null}, "ground_state": {"method": "r²SCAN+rVV10", "program": "our DFT code", "energy_above_hull_meV_per_atom": 197, "magnetic_order": "none"}, "notes_on_the_results": {"notes": ["The force constants are from frozen waves at 8 distinct wavevectors, on a superlattice that is at least 11 Å across. One more wave was calculated, where the interpolation was imaginary.", "It isn't settled whether any mode is imaginary. The lowest calculated mode is 17i cm⁻¹ at q = (0, 0, 1/2). That mode's stiffness is within the calculation's noise of zero. It has 27% of its kinetic energy on C, 23% on N, 21% on Na and 21% on O, and moves the atoms mostly along a. H moves furthest.", "The sums over the modes don't count as values, since they need every mode to be real, which is in doubt. With every imaginary mode taken as a real one of the same size, the sums over the zone give a mean frequency of 926 cm⁻¹, a zero-point energy of 172.1 meV per atom, and at 298 K an entropy of 14.6 and a heat capacity of 12.0 J/(K·mol of atoms). The lowest gap in the spectrum runs from 267 to 275 cm⁻¹.", "The dispersion's lines are in the reciprocal axes of the conventional cell, and run from Γ up to the wave that doubles the primitive cell. A point with * is interpolated, which is least sure for the lowest branches, and can make a real mode imaginary. At ζ = 0 the longitudinal modes have their shift for that direction. Here the interpolation may well make the lowest modes too soft.", "The remaining notes are on the crystal's structure and ground state.", "Its volume ends 6% smaller than in the measured structure from which it began. The calculation leaves out thermal and zero-point expansion."]}, "run_times": {"this_property": ["Our DFT code, r²SCAN+rVV10 single point, 2 runs (20 atoms): 9 s (60 k-points) and 16 s (4×4×4 k-mesh) on 4 vCPUs (AMD EPYC).", "Our DFT code, r²SCAN+rVV10 single point, 99 runs: from 5 s (20 atoms, 4×4×4 k-mesh) to 22 s (100 atoms, 12 k-points) on 16 vCPUs (AMD EPYC), summing to 16 min.", "Our DFT code, r²SCAN DFPT permittivity and Born charges with their ground state (20 atoms, 48 k-points, further k-points of its own for the field's response): 10 s on 16 vCPUs (AMD EPYC).", "phonopy, phonon spectrum and thermal properties from given force constants (20 atoms): 5 s on 4 vCPUs (AMD EPYC).", "phonopy, phonon density of states from given force constants (20 atoms): 2 s on 4 vCPUs (AMD EPYC).", "phonopy, phonon dispersion from given force constants (20 atoms): 1 s on 4 vCPUs (AMD EPYC).", "Together these used 4.4 vCPU-hours."]}}